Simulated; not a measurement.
{"formula": "Mg(OH)2", "space_group": "P-3m1", "property": "the optical frequencies, with the atoms that move in each", "method": {"name": "lattice dynamics at Γ, starting from the crystal as relaxed in r²SCAN+D3", "program": "our DFT code", "run_in": "r²SCAN+D3", "as_run": ["Our DFT code calculated the vibrations at Γ by perturbation theory in r²SCAN+D3, for the relaxed crystal."], "in_general": "The harmonic frequencies at the zone centre of the primitive cell are calculated in the ground state's own method and magnetic order, for a metal or an insulator. They leave out the longitudinal shift, anharmonicity and the rest of the zone, so they can't show that a crystal is stable. Against 15 or more crystals' measurements, r²SCAN's and HSE06's highest frequency was typically 2 or 3% off, more if soft. Our DFT code gives the force constants, or VASP the forces on displaced atoms, from which our own scripts take them. The scripts impose the crystal's symmetry and the acoustic sum rule, and find the modes."}, "notes": ["Our DFT code calculated the vibrations at Γ by perturbation theory in r²SCAN+D3, for the relaxed crystal."], "values": {"lowest_optical_vibration_at_Γ_in_cm⁻¹": 294, "highest_vibration_at_Γ_without_the_longitudinal_shift_in_cm⁻¹": 3839}, "structure": {"cell": {"a": 3.13, "c": 4.603}, "sites": [["Mg", "1a", 0, 0, 0], ["O", "2d", "1/3", "2/3", 0.2253], ["H", "2d", "1/3", "2/3", 0.4338]], "relaxed_in": "r²SCAN+D3", "starting_structure": "a measured one from the Crystallography Open Database"}, "notes_on_the_results": {"notes": ["Optical vibrations at Γ in cm⁻¹, each with the element that has the largest share of its kinetic energy: 294 (×2, 99% O), 383 (×2, 58% Mg), 410 (×2, 93% H), 470 (94% O), 492 (58% Mg), 865 (×2, 99% H), 3792 (94% H), 3839 (94% H). In a polar crystal these are the transverse frequencies.", "Each element's frequency in cm⁻¹, if one of its atoms moved in every primitive cell, all in step, with the other atoms held, as a root mean square over sites and directions: Mg 323, O 619 and H 2209. That leaves out the forces between an atom and its own copies, the nearest 3.1 Å away, so an atom that moved alone could be far faster. The root mean square of all the frequencies at Γ, with the three acoustic ones as zero, is 1458 cm⁻¹."]}, "run_times": {"this_calculation": ["Our DFT code, r²SCAN+D3 DFPT Γ-point phonons with their ground state (5 atoms, 288 k-points): 33 s on 4 vCPUs (Intel Xeon)."]}}